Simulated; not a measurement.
{"formula": "Y12Ni5Sn", "space_group": "Immm", "property": "Mössbauer parameters", "of": {"nucleus": "119Sn"}, "method": {"name": "r²SCAN", "program": "dft", "known_error": "In our tests its isomer shifts missed 27 measured ones by 0.12 mm/s on average, and its splittings were typically a quarter off, and too large for tin(II)."}, "notes": ["The parameters are for atoms at rest. Velocities are for the γ ray of 23.87 keV. The splitting has the sign of eQVzz, for the excited level's tabulated quadrupole moment Q of −132 mb (Stone, IAEA, INDC(NDS)-0833, 2021).", "The isomer shift is against CaSnO₃ or SnO₂, from the density at the nucleus by a straight line that is fitted to the measured shifts of 27 sites. How well it ranks similar crystals hasn't been tested.", "Spin–orbit coupling is left out, which can move the gradients at and beside Sn. In our tests it moved some heavy elements' by next to nothing, and Bi's in Bi₂Se₃ by over half."], "values": {"sites": {"Sn": {"isomer_shift_mm_per_s": 1.66, "quadrupole_splitting_mm_per_s": -0.39, "Vzz_1e21_V_per_m2": 4.62, "asymmetry": 0.41, "Vzz_axis": "along b"}}}, "structure": {"cell": {"a": 9.389, "b": 9.658, "c": 9.89}, "sites": [["Y", "8l", 0, 0.1921, 0.2072], ["Y", "8m", 0.3059, 0, 0.3232], ["Y", "8n", 0.2979, 0.1815, 0], ["Ni", "2a", 0, 0, 0], ["Ni", "4g", 0, 0.3674, 0], ["Ni", "4j", 0.5, 0, 0.1239], ["Sn", "2c", 0.5, 0.5, 0]], "relaxed_in": "r²SCAN", "starting_structure": "a calculated one from the Alexandria database"}, "ground_state": {"method": "r²SCAN", "program": "dft", "energy_above_hull_meV_per_atom": 0, "magnetic_order": "none"}, "notes_on_the_results": {"notes": ["By Löwdin's projections, Sn's valence shell holds 1.38 s and 3.43 p electrons, of which the p orbital along the axis of Vzz holds 1.14 electrons, and the two across it 1.14 each on average. These counts move charge from anions to cations, so they compare only between sites with like neighbours, and to about 0.03 electron. In our tests an imbalance of under 0.2 electron followed the gradient poorly. In a few test crystals an s electron was worth about +3.6 mm/s of shift, and a p electron −0.4."]}, "run_times": {"this_property": ["r²SCAN single point with electric field gradients, 2 runs (18 atoms): 25 s (6×6×6 k-mesh) and 42 s (500 k-points) on 16 vCPUs (AMD EPYC).", "r²SCAN single point (18 atoms, 6×6×6 k-mesh): 25 s on 16 vCPUs (AMD EPYC).", "Together these used 25 vCPU-minutes."]}}